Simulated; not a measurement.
{"formula": "La2CuMnO6", "space_group": "C2/m", "property": "infrared spectrum", "method": {"name": "r²SCAN+U (U = 1.7 eV on Mn), from the harmonic vibrations at Γ and the Born charges, with those charges from Berry phases, and with the electronic permittivity in HSE06", "program": "dft", "known_error": "In our tests of r²SCAN on 200 measured infrared and Raman lines of 41 crystals, half of the frequencies were within 1.6% and nine in ten within 7%, soft ones worst, but no intensity was compared with a measurement; none of those tests was on a magnet."}, "notes": ["In our tests HSE06's electronic permittivity was 5% below the measured one in MnO, and 7 to 25% below PBEsol+U's in four oxides.", "By symmetry, the optical modes are 7Ag + 5Bg, seen in Raman spectra alone; and 6Au + 9Bu, seen in infrared spectra alone.", "Only a few kinds of bond are examined in naming a mode's motion, so it may also stretch others.", "The magnetic order has less symmetry than the atoms, and the modes are averaged over its domains, so any splitting that it causes is left out.", "The lines are at their harmonic, transverse frequencies. Stability away from Γ wasn't calculated. Intensities are areas, averaged over directions and for a mole of the formula as it's written. A relative one has the largest as 100, and is null where symmetry forbids the line. Brackets give the direction of the field that is absorbed. Only the main shares of the kinetic energy are given.", "The remaining notes are on the crystal's structure and ground state.", "r²SCAN+U can choose the wrong magnetic order, or give one to a crystal that really has none."], "caution": "Some of these results are doubtful; see the notes after them.", "structure": {"cell": {"a": 9.728, "b": 5.364, "c": 5.434, "beta": 123.65}, "sites": [["La", "4i", 0.2514, 0, 0.7604], ["Cu", "2a", 0, 0, 0], ["Mn", "2d", 0, 0.5, 0.5], ["O", "4i", 0.2716, 0, 0.3449], ["O", "8j", 0.0422, 0.2522, 0.7885]], "relaxed_in": "r²SCAN+U (U = 1.7 eV on Mn)", "starting_structure": "a calculated one from the Alexandria database"}, "values": {"infrared_active_lines": 15, "strongest_line_cm-1": 553, "its_intensity_km_per_mol": 1429, "total_intensity_km_per_mol": 10333, "highest_polar_longitudinal_frequency_cm-1": 711, "lines": [{"frequency_cm-1": 91, "symmetry": "Bg", "relative_intensity": null, "raman_active": true, "kinetic_energy": "O 100%"}, {"frequency_cm-1": 113, "symmetry": "Bg", "relative_intensity": null, "raman_active": true, "kinetic_energy": "O 61%, La 39%"}, {"frequency_cm-1": 126, "symmetry": "Ag", "relative_intensity": null, "raman_active": true, "kinetic_energy": "La 100%"}, {"frequency_cm-1": 142, "symmetry": "Au (∥ b)", "relative_intensity": 44, "raman_active": false, "kinetic_energy": "La 42%, O 30%"}, {"frequency_cm-1": 158, "symmetry": "Bg", "relative_intensity": null, "raman_active": true, "kinetic_energy": "La 60%, O 40%"}, {"frequency_cm-1": 159, "symmetry": "Bu (⊥ b)", "relative_intensity": 19, "raman_active": false, "kinetic_energy": "Cu 44%, La 39%"}, {"frequency_cm-1": 162, "symmetry": "Ag", "relative_intensity": null, "raman_active": true, "kinetic_energy": "La 98%"}, {"frequency_cm-1": 173, "symmetry": "Bu (⊥ b)", "relative_intensity": 31, "raman_active": false, "kinetic_energy": "La 41%, Cu 26%, O 19%"}, {"frequency_cm-1": 204, "symmetry": "Bu (⊥ b)", "relative_intensity": 59, "raman_active": false, "kinetic_energy": "Cu 44%, O 36%", "motion": "stretches Cu–O"}, {"frequency_cm-1": 232, "symmetry": "Au (∥ b)", "relative_intensity": 20, "raman_active": false, "kinetic_energy": "O 69%, Cu 30%"}, {"frequency_cm-1": 265, "symmetry": "Ag", "relative_intensity": null, "raman_active": true, "kinetic_energy": "O 98%"}, {"frequency_cm-1": 293, "symmetry": "Au (∥ b)", "relative_intensity": 18, "raman_active": false, "kinetic_energy": "O 93%"}, {"frequency_cm-1": 298, "symmetry": "Bu (⊥ b)", "relative_intensity": 66, "raman_active": false, "kinetic_energy": "Cu 54%, O 31%"}, {"frequency_cm-1": 306, "symmetry": "Au (∥ b)", "relative_intensity": 4, "raman_active": false, "kinetic_energy": "O 65%, Cu 30%"}, {"frequency_cm-1": 375, "symmetry": "Bu (⊥ b)", "relative_intensity": 26, "raman_active": false, "kinetic_energy": "O 80%, Mn 19%"}, {"frequency_cm-1": 379, "symmetry": "Bg", "relative_intensity": null, "raman_active": true, "kinetic_energy": "O 99%"}, {"frequency_cm-1": 390, "symmetry": "Au (∥ b)", "relative_intensity": 51, "raman_active": false, "kinetic_energy": "Mn 63%, O 34%"}, {"frequency_cm-1": 402, "symmetry": "Bu (⊥ b)", "relative_intensity": 88, "raman_active": false, "kinetic_energy": "O 54%, Mn 43%"}, {"frequency_cm-1": 406, "symmetry": "Bu (⊥ b)", "relative_intensity": 53, "raman_active": false, "kinetic_energy": "O 59%, Mn 41%"}, {"frequency_cm-1": 416, "symmetry": "Ag", "relative_intensity": null, "raman_active": true, "kinetic_energy": "O 100%"}, {"frequency_cm-1": 424, "symmetry": "Ag", "relative_intensity": null, "raman_active": true, "kinetic_energy": "O 100%"}, {"frequency_cm-1": 478, "symmetry": "Bg", "relative_intensity": null, "raman_active": true, "kinetic_energy": "O 100%", "motion": "stretches Cu–O and Mn–O"}, {"frequency_cm-1": 489, "symmetry": "Ag", "relative_intensity": null, "raman_active": true, "kinetic_energy": "O 100%", "motion": "stretches Mn–O and Cu–O"}, {"frequency_cm-1": 546, "symmetry": "Bu (⊥ b)", "relative_intensity": 77, "raman_active": false, "kinetic_energy": "O 76%, Mn 24%", "motion": "stretches Mn–O"}, {"frequency_cm-1": 553, "symmetry": "Au (∥ b)", "relative_intensity": 100, "raman_active": false, "kinetic_energy": "O 90%", "motion": "stretches Mn–O and Cu–O"}, {"frequency_cm-1": 584, "symmetry": "Bu (⊥ b)", "relative_intensity": 66, "raman_active": false, "kinetic_energy": "O 93%", "motion": "stretches Mn–O and Cu–O"}, {"frequency_cm-1": 646, "symmetry": "Ag", "relative_intensity": null, "raman_active": true, "kinetic_energy": "O 100%", "motion": "stretches Mn–O and Cu–O"}]}, "ground_state": {"method": "r²SCAN+U", "program": "dft", "energy_above_hull_meV_per_atom": 0, "magnetic_order": "antiferromagnetic"}, "notes_on_the_results": {"notes": ["The second strongest line, at 402 cm⁻¹, is 88% as strong as the strongest, so a small error could make them change places.", "The Born charges, as means over directions and each element's atoms, are 4.34 for La, 2.42 for Cu, 4.50 for Mn and −2.60 for O. A line's dipole needn't follow from the mean Born charges, since their principal values run from 1.88 to 2.85 for Cu and from −3.78 to −1.89 for O.", "The remaining notes are on the crystal's structure and ground state.", "The crystal's relaxation began in space group R-3 with 10 atoms in the primitive cell, and didn't keep that symmetry.", "The crystal has moments on Cu, which has no U, and in our tests on such compounds the gap in r²SCAN+U was typically a third of HSE06's."]}, "run_times": {"this_property": ["r²SCAN+U finite-difference Γ-point phonons with their ground state (20 atoms, 150 k-points, spin-polarised): 22 min on 16 vCPUs (Intel Xeon).", "r²SCAN+U single point with Berry-phase polarisation, 31 runs (20 atoms, 245 k-points, spin-polarised): 40 s to 2.7 min each on 16 vCPUs, summing to 52 min.", "HSE06 single point (20 atoms, 36 k-points, spin-polarised): 27 min on 16 vCPUs (Intel Xeon).", "HSE06 DFPT permittivity and Born charges with their ground state (20 atoms, 36 k-points, further k-points of its own for the field's response, spin-polarised): 32 min on 32 vCPUs (Intel Xeon).", "Together these used 44 vCPU-hours."]}}